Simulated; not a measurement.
{"formula": "LaRhF6", "space_group": "R-3", "property": "band gap", "method": {"name": "HSE06, without phonons or spin–orbit coupling, but for the values that name the coupling", "program": "dft"}, "notes": ["If this gap lies between the filled and the empty d levels of Rh, excitations within that shell can absorb light far below it.", "The change that spin–orbit coupling makes to the gap is from HSE06 made self-consistent with it.", "Coordinates of k are in the reciprocal axes of the conventional cell."], "structure": {"cell": {"a": 5.312, "c": 15.216}, "sites": [["La", "3a", 0, 0, 0], ["Rh", "3b", 0, 0, 0.5], ["F", "18f", 0.0406, 0.3617, 0.2439]], "relaxed_in": "r²SCAN", "starting_structure": "a calculated one, made by putting other elements into a structure from the Materials Project or the Crystallography Open Database and relaxing it with the learned potential PET-OMat"}, "values": {"band_gap_eV": 4.5, "gap_type": "indirect", "valence_top_at": "zone-boundary point k = (0, 0, 1.5)", "conduction_bottom_at": "zone-boundary point k = (0, 0.5, 1)", "least_direct_gap_eV": 4.54, "least_direct_gap_at": "zone-boundary point k = (0, 0.5, 1)", "band_gap_with_spin_orbit_eV": 4.37, "least_direct_gap_with_spin_orbit_eV": 4.45}, "ground_state": {"method": "r²SCAN", "program": "dft", "energy_above_hull_meV_per_atom": 91, "band_gap_eV": 2.62, "magnetic_order": "none"}, "notes_on_the_results": {"on_the_method": {"known_error": "In our tests on 13 compounds of Ru, Rh or Os without moments, to which it gave under 2.3 eV, HSE06's gap was always wider than the measured one, by 0.35 eV on average."}}, "run_times": {"this_property": ["HSE06 single point with band energies (8 atoms, 81 k-points, bands at 5 k-points): 13 s on 16 vCPUs (AMD EPYC).", "r²SCAN+SOC single point with band energies (8 atoms, 4×4×4 k-mesh, with a search for the band edges over many further k-points): 7 s on 16 vCPUs (AMD EPYC).", "HSE06+SOC single point with band energies (8 atoms, 81 k-points, bands at 2 k-points): 80 s on 16 vCPUs (AMD EPYC).", "Together these used 27 vCPU-minutes."]}}